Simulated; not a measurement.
{"property": "migration barrier, by several methods", "host": "TiO2", "host_structure": "rutile", "defect": "interstitial P", "charge": 5, "unpaired_electrons": 0, "definition": "The highest point of the lowest path that was found on which the guest can travel without end in at least one direction, counted from the defect's lowest form (a form is a relaxed local minimum), at a fixed charge and spin. As for diffusion in equilibrium, the path needn't pass through that form, though a guest that starts there has to get out of it first. The guest may take a host atom's site while that atom stays beside it (within 3.3 Å for the lowest form, unless the path has a lower one, and about 4.5 Å on the way, or 0.3 Å more in the larger cell). It leaves out the energy to form the defect, and any trapping at others. That path is r²SCAN's, for travel along [0 0 1]. A rough first look in r²SCAN tried the charges +5, +3, +1 and −1, and set aside +3, +1 and −1, for which it had no lowest form that held its carriers. This one was taken as the only one left. It needn't be the stable one at a given Fermi level.", "in_every_method": "The structures are r²SCAN's, in fixed supercells on the host's r²SCAN lattice, and the other methods' values are at those. A method shares the doubts of those that it builds on. There is no zero-point, thermal or spin–orbit term, and the two functionals have no added dispersion term. The values are for supercells with no spin polarisation, and a state with opposite moments on two parts of the defect can be lower. A charged cell has a uniform background, and no correction, which would nearly cancel in a barrier.", "check_against_measurements": "The only measured barriers of interstitials in oxides were of H, Li and He in TiO₂, SnO₂ and In₂O₃. The methods agreed far better with each other than with those. The search can miss a lower form or path, which no later method would mend, and a measured barrier can include trapping or be along a harder direction.", "methods": [{"method": "r²SCAN", "program": "dft", "how": "Plane-wave PAW DFT, on the host's r²SCAN lattice, with the supercell fixed and all atoms free. Forms were relaxed from many starts and joined by climbing-image elastic bands, in r²SCAN at 420 eV, in 72 sites with one mean-value k-point. The search then went on from its low forms and hops in 270 sites with one mean-value k-point. In all it took 91 relaxations and 78 bands in r²SCAN. r²SCAN's barrier is from single points on the deciding structures, at 520 eV with 2×2×2 k-points. Those runs were made earlier, and aren't among the times below.", "known_error": "It missed 5 measured barriers in oxides by 0.42 eV on average (at worst 1.16 too low).", "doubts": ["Some of these results are doubtful; see the notes after them."], "barrier_eV": 0.68, "notes_on_the_results": {"doubts": ["In r²SCAN a form with the displaced host atom further from the guest, or the host further rearranged, lies up to 0.5 eV below the lowest compact form. It isn't the zero here, so the barrier may be too low by that much, or the defect may break up before it travels."]}}, {"method": "HSE06", "program": "dft", "how": "r²SCAN's value, plus the change from r²SCAN to HSE06 in self-consistent single points, in 72 sites at 520 eV with one mean-value k-point.", "known_error": "It missed 5 measured barriers in oxides by 0.44 eV on average (at worst 1.17 too low).", "barrier_eV": 0.68}, {"method": "RPA+ on r²SCAN's orbitals", "program": "dft", "how": "r²SCAN's value, plus the change from r²SCAN to exact exchange with random-phase correlation and a local short-range correction, evaluated once on r²SCAN's orbitals. That is for the whole cell of 72 sites at 500 eV, without the cores' correlation, at the one k-point (½, ½, 0).", "known_error": "It missed 5 measured barriers in oxides by 0.47 eV on average (at worst 1.16 too low). Another k-point moved its change by up to 0.24 eV in a test with a small gap, and by 0.03 or less in four others.", "barrier_eV": 0.66, "each_run_with_its_scf": ["11.3 minutes on 32 vCPUs, with 17 GiB", "12.2 minutes on 32 vCPUs, with 18 GiB"]}, {"method": "RPA+ on HSE06's orbitals", "program": "dft", "how": "HSE06's value, plus the change from HSE06 to exact exchange with random-phase correlation and a local short-range correction, evaluated once on HSE06's orbitals. That is for the whole cell of 72 sites at 500 eV, without the cores' correlation, at the one k-point (½, ½, 0).", "known_error": "It missed 5 measured barriers in oxides by 0.47 eV on average (at worst 1.16 too low). Other k-points moved its change by up to 0.05 eV in five hops in Si and Ge.", "barrier_eV": 0.64, "each_run_with_its_scf": ["12.4 minutes on 32 vCPUs, with 22 GiB", "12.4 minutes on 32 vCPUs, with 22 GiB"]}, {"method": "CCSD(T) embedded in RPA+", "program": "dft", "how": "The value in RPA+ on HSE06's orbitals, plus the change when coupled cluster with singles, doubles and perturbative triples replaces it for 64 electrons on and around 1 P, 5 O and 3 Ti, in the same cell and at the same k-point. It keeps about 8 to 11 virtual natural orbitals for each occupied one, with an MP2 correction for more. The rest of the crystal stays in RPA+.", "known_error": "It missed 5 measured barriers in oxides by 0.46 eV on average (at worst 1.13 too low). A larger region or more virtual orbitals moved it by up to 0.03 eV in five simple closed-shell hops.", "barrier_eV": 0.54, "each_run_with_its_scf_and_rpa": ["34.5 minutes on 32 vCPUs, with 42 GiB", "36.0 minutes on 32 vCPUs, with 42 GiB"]}], "warnings_in_those_runs": {"correlation_precision": "With these settings, the correlated method runs partly below double precision."}, "structures": {"about": "r²SCAN's places in the smaller cell, in Å, of the atoms near the change, at the minimum and then at the saddle, where like atoms are paired by nearness. The saddle needn't lie beside the minimum, so the arrows needn't show a single hop, and an atom's periodic image may be nearer to the guest than the place that is shown. A star marks CCSD(T)'s region.", "unit_cell_ang": [[4.597, 0.0, 0.0], [0.0, 4.597, 0.0], [0.0, 0.0, 2.953]], "supercell_ang": [[9.194, 0.0, 0.0], [0.0, 9.194, 0.0], [4.597, 4.597, 8.86]], "atoms": ["P* 0.00 0.00 0.00 → -0.06 0.11 0.38", "O* -0.92 1.49 2.17 → -0.73 1.22 1.91", "O* 0.77 -1.14 -0.72 → 0.68 -1.04 -0.51", "O* -0.77 1.14 -0.72 → -0.74 1.15 -0.61", "O* -1.14 -0.77 0.71 → -1.29 -0.84 0.74", "O* 1.14 0.77 0.71 → 1.30 0.86 0.72", "Ti* -2.34 0.17 2.31 → -2.42 0.07 2.29", "Ti* 0.08 2.20 3.71 → 0.13 2.20 3.72", "Ti* 0.03 2.65 0.84 → 0.05 2.71 0.80", "O 0.92 -1.49 2.17 → 0.86 -1.38 2.16", "O 0.95 3.23 2.26 → 0.91 3.26 2.28", "O -1.43 3.69 3.70 → -1.45 3.63 3.66", "O -1.40 3.76 0.74 → -1.42 3.74 0.75", "O -3.18 0.90 0.72 → -3.21 0.91 0.72", "Ti -0.04 -2.65 0.83 → -0.02 -2.61 0.80", "Ti 2.65 -0.04 -0.84 → 2.55 -0.04 -0.80", "Ti -2.65 0.04 -0.84 → -2.60 0.03 -0.83", "O -1.39 -0.83 3.66 → -1.42 -0.84 3.68", "O -1.49 -0.91 -2.19 → -1.49 -0.89 -2.21", "O 1.49 0.91 -2.19 → 1.47 0.90 -2.21", "O 1.39 0.83 3.66 → 1.43 0.85 3.68", "O -3.22 0.94 3.71 → -3.19 0.97 3.69", "O -0.88 1.38 5.16 → -0.87 1.38 5.15", "Ti 2.34 -0.16 2.31 → 2.42 -0.09 2.31", "O -3.71 3.17 2.22 → -3.74 3.21 2.21", "Ti 0.18 2.34 -2.31 → 0.18 2.26 -2.29", "Ti -0.18 -2.34 -2.31 → -0.18 -2.28 -2.28"]}, "run_times": ["r²SCAN single point, in the DFT code, 2 runs (73 atoms): 8 s each on 16 vCPUs (AMD EPYC).", "HSE06 single point, in the DFT code, 2 runs (73 atoms): 27 to 32 s each on 16 vCPUs (AMD EPYC).", "RPA+ single point on r²SCAN's orbitals, in the DFT code, 2 runs (73 atoms): 680 to 731 s each on 32 vCPUs (AMD EPYC).", "RPA+ single point on HSE06's orbitals, in the DFT code, 2 runs (73 atoms): 744 to 746 s each on 32 vCPUs (AMD EPYC).", "CCSD(T) within RPA+ single point on HSE06's orbitals, in the DFT code, 2 runs (73 atoms): 2,072 to 2,162 s each on 32 vCPUs (AMD EPYC)."]}